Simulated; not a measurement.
{"guest": "Mo", "face": "θ-CuAl₂(001)", "about": "Mo in place of Al, from the face inwards. That bears on whether it gathers at the face of a growing film of CuAl2, or is buried in it. The face was cut from the crystal with a = 6.04, c = 4.87 Å, with Al outermost.", "method": "Plane-wave PAW DFT in VASP 6.6.1, with its usual datasets at 450 eV. rev-vdW-DF2 made the structures, from the proposals of the learned potential PET-MAD. RPBE, BEEF-vdW and r²SCAN+rVV10 are single points on those, with all lengths scaled to each one's own lattice. The face is an ideal one, in a small cell with no other defect, and energies are electronic unless they say otherwise. The slab is Al48Cu20, 11.9 Å thick with its lowest 24 atoms held, in a cell of 0.73 nm² by 25.7 Å. Its k-mesh is 3×3 for structures and 4×4 shifted for energies, which are extrapolated from a Gaussian smearing of 0.2 eV, and have a dipole correction. The slab's runs have no spin, and each state was tested for a magnet from one start in rev-vdW-DF2. Against rev-vdW-DF2's, lengths are +1.1% in RPBE, +0.4% in BEEF-vdW, -1.1% in r²SCAN+rVV10. The guest is counted from solid Mo, and the atom that it replaces from solid Al, which needn't be in equilibrium with this compound.", "search": "One Al atom was replaced in each of 3 of its planes. At each site, PET-MAD relaxed 32 starts up to 1.5 Å off the site, and DFT the lowest one or two that stayed within 2.4 Å of it and left the other atoms on theirs. Any structure in which whole planes of the film had slid was set aside, even if lower, since these values are for the unfaulted film. The guest may be lower between the atoms, on top of the face, or where a neighbour has filled the site, none of which is sought here, and nor is any barrier.", "known_errors": ["Our check against measurements, mostly quoted ones, had only lone atoms in pure metals, with no halogen and only two on a lattice site. It added the interstitials' zero-point energies. For the deepest H's energy against the enthalpy of solution in the bulk, in 14 cases (H), rev-vdW-DF2 was off by a mean 0.11 eV (24% of their mean size), and by 21% in the changes between them, which met our mark. The first figure is 42% in RPBE, 52% in BEEF-vdW and 23% in r²SCAN+rVV10. For the face's state against the deepest, beside the enthalpy of segregation, in 15 cases (C, S, Si and H), rev-vdW-DF2 was off by a mean 0.29 eV (23% of their mean size), and by 56% in the changes between them, which missed our mark. The first figure is 25% in RPBE, 25% in BEEF-vdW and 30% in r²SCAN+rVV10. Those on a lattice site were off by 0.70 eV (50%) and 0.75 eV (79%), against measurements that we had marked beforehand as weak.", "In random samples, the differences between a case's states and tops moved by a mean 0.01 eV (1% of their mean size) and at most 0.10 eV, in 174 cases, with two more k-points each way in rev-vdW-DF2. Lone atoms' formation energies then moved by a mean 0.01 eV (1% of their mean size) and at most 0.14 eV, in 171 cases. The Bader charges' grid wasn't tested.", "Our DFT code, a second code with its own datasets, differed on the energies between states and tops by a mean 0.02 eV (1% of their mean size) and at most 0.14 eV, in 122 cases, and in r²SCAN+rVV10 by a mean 0.02 eV (1% of their mean size) and at most 0.15 eV, in 122 cases. It didn't repeat the formation energies.", "On lattice sites, a larger slab moved those differences in rev-vdW-DF2 by a mean 0.11 eV (13% of their mean size) and at most 0.53 eV, in 18 cases, and the formation energies by a mean 0.09 eV (5% of their mean size) and at most 0.59 eV, in 20 cases.", "Between the atoms, a larger slab moved those differences in rev-vdW-DF2 by a mean 0.08 eV (4% of their mean size) and at most 0.37 eV, in 9 cases, and the formation energies by a mean 0.05 eV (4% of their mean size) and at most 0.20 eV, in 9 cases.", "With three times the starts, on the same potential, 1 of 119 states and 1 of 15 tops were new or over 0.05 eV lower."], "sites": [{"site_under_the_outermost_atoms_Å": 0.0, "the_guest_lies": "beside or over the vacancy, rather than in it", "formation_energy_eV": {"rev-vdW-DF2": 1.3, "RPBE": 1.13, "BEEF-vdW": 1.07, "r²SCAN+rVV10": 1.13, "range": "0.23 eV, 20% of their mean size", "signs": "agree"}, "energy_over_that_at_4.7_Å_eV": {"rev-vdW-DF2": 0.57, "RPBE": 0.45, "BEEF-vdW": 0.45, "r²SCAN+rVV10": 0.49, "range": "0.12 eV, 24% of their mean size", "signs": "agree"}, "in_rev-vdW-DF2": {"move_off_the_site_Å": 1.03, "height_over_the_clean_face's_outermost_atoms_Å": -0.27, "nearest_neighbours_Å": {"Al": [2.54, 2.55, 2.55, 2.86, 2.9, 2.9], "Cu": [2.84, 2.84]}, "bader_charge_e": -1.13, "largest_move_of_a_film_atom_Å": 0.96, "it_and_its_neighbours_Å": "Mo 0.00 0.00 -0.27; Al 2.40 0.00 0.57; Al 0.37 1.37 -2.38; Al 0.36 -1.38 -2.38; Cu -1.73 2.17 -0.89; Cu -1.72 -2.17 -0.89; Al -2.26 0.00 -2.02; Al 0.43 -2.84 0.17; Al 0.43 2.84 0.17"}}, {"site_under_the_outermost_atoms_Å": 2.3, "the_guest_lies": "in the site", "formation_energy_eV": {"rev-vdW-DF2": 0.95, "RPBE": 0.92, "BEEF-vdW": 0.87, "r²SCAN+rVV10": 0.84, "range": "0.11 eV, 12% of their mean size", "signs": "agree"}, "energy_over_that_at_4.7_Å_eV": {"rev-vdW-DF2": 0.23, "RPBE": 0.24, "BEEF-vdW": 0.25, "r²SCAN+rVV10": 0.2, "range": "0.05 eV, 22% of their mean size", "signs": "agree"}, "in_rev-vdW-DF2": {"move_off_the_site_Å": 0.21, "height_over_the_clean_face's_outermost_atoms_Å": -2.35, "nearest_neighbours_Å": {"Al": [2.6, 2.76, 2.8, 2.9, 2.9, 2.99, 3.0, 3.12, 3.12], "Cu": [2.66, 2.66, 2.73, 2.73]}, "bader_charge_e": -0.65, "largest_move_of_a_film_atom_Å": 0.39, "it_and_its_neighbours_Å": "Mo 0.00 0.00 -2.35; Al 2.60 0.00 -2.32; Cu -0.90 -2.24 -3.47; Cu -0.90 2.24 -3.48; Cu -0.79 -2.18 -0.91; Cu -0.79 2.19 -0.92; Al -1.59 0.00 -4.60; Al -1.68 0.00 -0.11; Al 1.17 1.33 -4.64; Al 1.17 -1.34 -4.64; Al 1.35 -1.28 -0.01; Al 1.35 1.30 -0.01; Al 1.29 -2.84 -2.28; Al 1.28 2.84 -2.28"}}, {"site_under_the_outermost_atoms_Å": 4.7, "the_guest_lies": "in the site", "formation_energy_eV": {"rev-vdW-DF2": 0.73, "RPBE": 0.69, "BEEF-vdW": 0.62, "r²SCAN+rVV10": 0.63, "range": "0.11 eV, 16% of their mean size", "signs": "agree"}, "in_rev-vdW-DF2": {"move_off_the_site_Å": 0.33, "height_over_the_clean_face's_outermost_atoms_Å": -4.73, "nearest_neighbours_Å": {"Al": [2.55, 2.81, 2.87, 2.87, 2.9, 2.93, 2.93, 3.06, 3.06], "Cu": [2.71, 2.71, 2.74, 2.74]}, "bader_charge_e": -0.63, "largest_move_of_a_film_atom_Å": 0.22, "it_and_its_neighbours_Å": "Mo 0.00 0.00 -4.73; Al -2.55 0.00 -4.72; Cu 1.05 2.21 -5.89; Cu 1.05 -2.21 -5.89; Cu 1.03 2.19 -3.44; Cu 1.03 -2.19 -3.44; Al 1.71 0.00 -6.96; Al -1.03 -1.33 -7.06; Al -1.03 1.33 -7.06; Al 1.69 0.00 -2.38; Al -1.08 1.31 -2.35; Al -1.08 -1.32 -2.35; Al -1.10 2.85 -4.69; Al -1.10 -2.85 -4.69"}}], "doubts": ["Some of these results are doubtful; see the notes after them."], "notes_on_the_results": {"doubts": ["The state at 0.0 Å may be a magnet, as its test with spin gave no usable energy."]}, "run_times": ["rev-vdW-DF2 single points on a crystal at several volumes in VASP, 3 runs (1 to 6 atoms): 353 to 532 s each on 16 vCPUs (AMD EPYC).", "RPBE single points on a crystal at several volumes in VASP, 3 runs (1 to 6 atoms): 19 to 125 s each on 16 vCPUs (AMD EPYC).", "BEEF-vdW single points on a crystal at several volumes in VASP, 3 runs (1 to 6 atoms): 347 to 625 s each on 16 vCPUs (AMD EPYC).", "r²SCAN+rVV10 single points on a crystal at several volumes in VASP, 3 runs (1 to 6 atoms): 94 to 693 s each on 16 vCPUs (AMD EPYC).", "a search with the learned potential PET-MAD, 4 runs (68 atoms): 62 to 99 s each on 16 vCPUs (AMD EPYC).", "rev-vdW-DF2 relaxation of a slab in VASP, with the learned potential PET-MAD choosing the steps, 6 runs (68 atoms): 640 to 968 s each on 16 vCPUs (AMD EPYC, Intel Xeon).", "rev-vdW-DF2 single point on a slab in VASP, with Bader's charges by critic2, 5 runs (68 atoms): 421 to 706 s each on 16 vCPUs (AMD EPYC, Intel Xeon).", "RPBE, BEEF-vdW and r²SCAN+rVV10 single points on a slab in VASP, 4 runs (68 atoms): 2,288 to 4,053 s each on 16 vCPUs (AMD EPYC, Intel Xeon).", "rev-vdW-DF2 test for spin in VASP, 4 runs (68 atoms): 1,999 to 7,077 s each on 16 vCPUs (AMD EPYC, Intel Xeon)."]}